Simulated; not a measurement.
{"series": "Exchange of H in GeH4 with a co-reactant, in the gas", "what_changes": "the co-reactant", "about": "These values are gathered from the members' own records, and the series may have further members that aren't given here. A pair of members is compared in the methods that have both. The methods disagree on it if two put it in opposite orders, each by more than any stated margin, and it's otherwise too close to tell if one is within that margin. Signs are counted likewise. A percentage is null where the mean size is within the margin. Agreement between methods doesn't show that they're right.", "quantities": [{"quantity": "the reaction's enthalpy at 298 K, in kJ/mol", "methods_and_checks": ["Single points, in Gaussian bases, on PBE0-D3(BJ) structures, with shared vibrational and spin–orbit terms. CCSD(T) is in a triple-zeta basis, with MP2's correction to quadruple zeta. A member may never have been made. The check that follows covers only the members that are marked as within it. On 30 measured exchange enthalpies (nearly all the mean, per ligand, of replacing all of a centre's halides, methyls or hydrides with HF or water), ωB97M-V is off by a mean of 5 kJ/mol (11%), and passes the marks that were set beforehand."], "members": [{"member": "HF, which leaves F on the centre and gives H–H", "note": "It's within the check. In PBE0-D3(BJ), the saddle keeps 1 stray imaginary mode, of up to 93i cm⁻¹, which pushing the atoms that way didn't remove.", "ωB97M-V": -37.5, "PBE0-D3(BJ)": -30.4, "r²SCAN-D4": -42.5, "ωB97M(2)": -37.8, "CCSD(T)": -33.0}, {"member": "NH3, which leaves NH2 on the centre and gives H–H", "ωB97M-V": 20.3, "PBE0-D3(BJ)": 22.8, "r²SCAN-D4": 18.4, "ωB97M(2)": 18.6, "CCSD(T)": 17.4}, {"member": "H2O, which leaves OH on the centre and gives H–H", "ωB97M-V": -0.8, "PBE0-D3(BJ)": 3.9, "r²SCAN-D4": -5.0, "ωB97M(2)": -2.8, "CCSD(T)": -1.6}, {"member": "H2S, which leaves SH on the centre and gives H–H", "ωB97M-V": -21.9, "PBE0-D3(BJ)": -24.7, "r²SCAN-D4": -26.7, "ωB97M(2)": -22.7, "CCSD(T)": -22.9}], "agreement": {"margin": 4.0, "all methods": {"on_each_member's_sign": {"agree": 3, "disagree": 0, "too_close_to_tell": 1}, "on_each_pair's_order": {"agree": 6, "disagree": 0}}, "PBE0-D3(BJ) against ωB97M-V": {"on_each_member's_sign": {"agree": 3, "disagree": 0, "too_close_to_tell": 1}, "on_each_pair's_order": {"agree": 6, "disagree": 0}, "mean_difference": 2.88, "mean_absolute_difference_as_percent_of_the_mean_size": 21.2, "mean_absolute_difference_in_changes_between_members_as_percent_of_their_mean_size": 16.4}, "r²SCAN-D4 against ωB97M-V": {"on_each_member's_sign": {"agree": 3, "disagree": 0, "too_close_to_tell": 1}, "on_each_pair's_order": {"agree": 6, "disagree": 0}, "mean_difference": -3.98, "mean_absolute_difference_as_percent_of_the_mean_size": 19.8, "mean_absolute_difference_in_changes_between_members_as_percent_of_their_mean_size": 5.1}, "ωB97M(2) against ωB97M-V": {"on_each_member's_sign": {"agree": 3, "disagree": 0, "too_close_to_tell": 1}, "on_each_pair's_order": {"agree": 6, "disagree": 0}, "mean_difference": -1.2, "mean_absolute_difference_as_percent_of_the_mean_size": 6.0, "mean_absolute_difference_in_changes_between_members_as_percent_of_their_mean_size": 3.1}, "CCSD(T) against ωB97M-V": {"on_each_member's_sign": {"agree": 3, "disagree": 0, "too_close_to_tell": 1}, "on_each_pair's_order": {"agree": 6, "disagree": 0}, "mean_difference": -0.05, "mean_absolute_difference_as_percent_of_the_mean_size": 11.4, "mean_absolute_difference_in_changes_between_members_as_percent_of_their_mean_size": 11.5}}}, {"quantity": "the saddle point's enthalpy over the separate reactants at 298 K, in kJ/mol", "methods_and_checks": ["Single points, in Gaussian bases, on PBE0-D3(BJ) structures, with shared vibrational and spin–orbit terms. CCSD(T) is in a triple-zeta basis, with MP2's correction to quadruple zeta. A member may never have been made. The check that follows covers only the members that are marked as within it. A check on 9 measured activation energies (of β-hydride elimination from alkyls of B, Al and Ga, and of the decay of SiH4, Si2H6 and GeH4) missed its marks, as only 5 gave a saddle in PBE0. With ωB97M-V added for such saddles, 9 of the same cases give one, and ωB97M-V is off by a mean of 10 kJ/mol (6.3%), and most on Si2H6, whose saddle lies under its products. Its changes between like molecules are 83% off, and too few are clear for a verdict. Any complex of the two reactants isn't calculated here. Where a Lewis acid meets a base such as NH3 or H2O, the barrier from their complex can be higher by 100 kJ/mol or more."], "members": [{"member": "HF, which leaves F on the centre and gives H–H", "note": "In PBE0-D3(BJ), the saddle keeps 1 stray imaginary mode, of up to 93i cm⁻¹, which pushing the atoms that way didn't remove.", "ωB97M-V": 160.2, "PBE0-D3(BJ)": 154.4, "r²SCAN-D4": 144.5, "ωB97M(2)": 166.7, "CCSD(T)": 175.9}, {"member": "NH3, which leaves NH2 on the centre and gives H–H", "ωB97M-V": 212.7, "PBE0-D3(BJ)": 197.5, "r²SCAN-D4": 198.1, "ωB97M(2)": 218.3, "CCSD(T)": 221.3}, {"member": "H2O, which leaves OH on the centre and gives H–H", "ωB97M-V": 195.8, "PBE0-D3(BJ)": 184.9, "r²SCAN-D4": 179.0, "ωB97M(2)": 201.7, "CCSD(T)": 207.2}, {"member": "H2S, which leaves SH on the centre and gives H–H", "ωB97M-V": 228.2, "PBE0-D3(BJ)": 202.2, "r²SCAN-D4": 200.2, "ωB97M(2)": 235.6, "CCSD(T)": 234.8}], "agreement": {"margin": 4.0, "all methods": {"on_each_member's_sign": {"agree": 4, "disagree": 0}, "on_each_pair's_order": {"agree": 5, "disagree": 0, "too_close_to_tell": 1}}, "PBE0-D3(BJ) against ωB97M-V": {"on_each_member's_sign": {"agree": 4, "disagree": 0}, "on_each_pair's_order": {"agree": 6, "disagree": 0}, "mean_difference": -14.5, "mean_absolute_difference_as_percent_of_the_mean_size": 7.3, "mean_absolute_difference_in_changes_between_members_as_percent_of_their_mean_size": 29.4}, "r²SCAN-D4 against ωB97M-V": {"on_each_member's_sign": {"agree": 4, "disagree": 0}, "on_each_pair's_order": {"agree": 5, "disagree": 0, "too_close_to_tell": 1}, "mean_difference": -18.8, "mean_absolute_difference_as_percent_of_the_mean_size": 9.4, "mean_absolute_difference_in_changes_between_members_as_percent_of_their_mean_size": 18.7}, "ωB97M(2) against ωB97M-V": {"on_each_member's_sign": {"agree": 4, "disagree": 0}, "on_each_pair's_order": {"agree": 6, "disagree": 0}, "mean_difference": 6.35, "mean_absolute_difference_as_percent_of_the_mean_size": 3.2, "mean_absolute_difference_in_changes_between_members_as_percent_of_their_mean_size": 2.7}, "CCSD(T) against ωB97M-V": {"on_each_member's_sign": {"agree": 4, "disagree": 0}, "on_each_pair's_order": {"agree": 6, "disagree": 0}, "mean_difference": 10.6, "mean_absolute_difference_as_percent_of_the_mean_size": 5.3, "mean_absolute_difference_in_changes_between_members_as_percent_of_their_mean_size": 13.6}}}]}